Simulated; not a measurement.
{"formula": "Mn6O11F", "space_group": "C2", "property": "magnetic ground state among collinear orders", "method": {"name": "r²SCAN+U (U = 1.7 eV on Mn)", "program": "dft", "known_error": "On oxides and halides with a U in our tests, it told rightly whether a magnet has a net moment or is an antiferromagnet in 158 of 184, missed measured ordered moments by 0.3 μB on average, and gave an order to 10 of 11 that really have none. Its competing phases and elements may have used any of our builds. Put on one zero, their energies agreed within 0.13 meV per atom in nine of ten, but about one magnetic run in fifty ended in another state."}, "notes": ["The moments are spins alone, and a site's is that within a sphere whose radius is about 0.4 of its atom's shortest bond.", "A label such as Mn1 counts that element's sites, in the structure's order."], "caution": "Some of these results are doubtful; see the notes after them.", "values": {"magnetic_order": "antiferromagnetic", "kind_of_order_is_decided_in_this_method": false, "net_moment_μB_per_formula_unit": 0.0, "site_moments_μB": {"Mn1": [2.6, -2.6], "Mn2": [2.72, -2.72], "Mn3": [2.75, -2.75], "Mn4": [2.78, -2.78], "O1": [0.04, -0.04], "O4": [0.06, -0.06]}, "list_of_orders": [{"order": "parallel spins", "energy_meV_per_magnetic_atom": 0}, {"order": "the ground state's order (spins opposed in none of the Mn2–Mn4 pairs at 2.85 Å, none of the Mn1–Mn3 pairs at 2.93 Å, all of the Mn3–Mn4 pairs at 3.40 Å, none at 3.43 Å, all of the Mn2–Mn3 pairs at 3.44 Å, none at 3.45 Å, 2/3 of the Mn3–Mn4 pairs at 3.47 Å and none of the Mn2–Mn3 pairs at 3.51 Å)", "energy_meV_per_magnetic_atom": 2.4}, {"order": "spins opposed in none of the Mn2–Mn4 pairs at 2.85 Å, all of the Mn1–Mn3 pairs at 2.93 Å, none of the Mn3–Mn4 pairs at 3.40 Å, none at 3.43 Å, none of the Mn2–Mn3 pairs at 3.44 Å, none at 3.45 Å, none of the Mn3–Mn4 pairs at 3.47 Å and none of the Mn2–Mn3 pairs at 3.51 Å", "energy_meV_per_magnetic_atom": 11.7}, {"order": "spins opposed in all of the Mn2–Mn4 pairs at 2.85 Å, none of the Mn1–Mn3 pairs at 2.93 Å, none of the Mn3–Mn4 pairs at 3.40 Å, none at 3.43 Å, all of the Mn2–Mn3 pairs at 3.44 Å, all at 3.45 Å, none of the Mn3–Mn4 pairs at 3.47 Å and all of the Mn2–Mn3 pairs at 3.51 Å", "energy_meV_per_magnetic_atom": 13.2}]}, "structure": {"cell": {"a": 8.496, "b": 6.347, "c": 6.841, "beta": 111.55}, "sites": [["Mn", "2a", 0, 0, 0], ["Mn", "2b", 0, 0.0193, 0.5], ["Mn", "4c", 0.1666, 0.5241, 0.6667], ["Mn", "4c", 0.1749, 0.5285, 0.1754], ["O", "2a", 0, 0.7114, 0], ["O", "4c", 0.0658, 0.5215, 0.3703], ["O", "4c", 0.1011, 0.0202, 0.2942], ["O", "4c", 0.1646, 0.2168, 0.6643], ["O", "4c", 0.1655, 0.828, 0.6659], ["O", "4c", 0.2301, 0.0192, 0.0346], ["F", "2a", 0, 0.3204, 0]], "relaxed_in": "r²SCAN+U (U = 1.7 eV on Mn)", "starting_structure": "a calculated one from the Materials Project"}, "ground_state": {"method": "r²SCAN+U", "program": "dft", "energy_above_hull_meV_per_atom": 28}, "notes_on_the_results": {"notes": ["By their coarse meshes of k-points, the list's energies can be several meV off.", "The magnetic order is undecided, since the lowest states are too close to rank with confidence. One of them has a net moment of 19.0 μB per formula unit, and the values are for another. Spins are parallel out to 3.36 Å, and opposed in all of the Mn3–Mn4 pairs at 3.39 Å and in all of the Mn1–Mn4 pairs at 3.40 Å. The spins form alternating (1 0 −1) layers, 3.1 Å apart.", "This is the lowest state found from 20 collinear starts. The list's distances and energies, per Mn, are from rougher runs with fewer k-points, on the structure relaxed from parallel spins. With the two compared states relaxed and with the full k-points, this state lies 0.5 meV per Mn below parallel spins. The list leaves out further states, from +15.0 up.", "The electrons with a U may settle in several states, and this is the lowest that a search found in this cell.", "The crystal comes out as a metal with its U, which suits insulators: a U favours moments, and an order of charges or orbitals that would open a gap can be missed."]}}